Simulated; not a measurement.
{"formula": "AuSbAs", "space_group": "P2_13", "property": "optical response and colour of a metal", "method": {"name": "r²SCAN", "program": "dft", "known_error": "In our tests on 21 metals, its reflectance near 633 nm missed the measured one by 4 percentage points in the median, but by 19 to 28 in copper, TiN and AuAl₂, and in an earlier test by 38 in VN."}, "notes": ["The spectrum is that of independent particles, without local fields or spin–orbit coupling. The free electrons' damping isn't calculated, but taken as 0.1 eV. The transitions between bands are smeared by 0.1 eV, and their lifetimes, which would smooth peaks and dips, are left out.", "A reflectance is a flat surface's at normal incidence, and the colour is that of its mirror reflection in daylight. They and ε are means over polarisations. The film is free-standing and has that mean ε, and the sunlight is AM1.5G. The sphere is far smaller than the wavelength, and a value for a range is a mean over photon energy. The dip is the lowest clear local minimum from 390 to 750 nm, and its place is only rough.", "r²SCAN puts the filled d bands of Au too high, so any transitions from them begin too low, in a true metal by some tenths of an eV.", "The lowest plasmon is taken as the first energy at which ε₁ rises through zero with an ε₂ under 2, or under 5 if that zero is sharp. The strongest peak of energy loss can lie far higher. Over 8 eV ε₁ often grazes zero, so the plasmon can be many eV wide, and another zero could have counted. Its energy hasn't been tested against measurement."], "structure": {"cell": {"a": 6.493}, "sites": [["Au", "4a", 0.0105, 0.0105, 0.0105], ["Sb", "4a", 0.3808, 0.3808, 0.3808], ["As", "4a", 0.6179, 0.6179, 0.6179]], "relaxed_in": "r²SCAN", "starting_structure": "a calculated one from the Alexandria database"}, "values": {"unscreened_plasma_energy_of_free_electrons_eV": 4.62, "lowest_plasmon_eV": 15.99, "interband_onset_eV": null, "reflectance_percent": {"450 nm": 59, "550 nm": 60, "633 nm": 60, "650 nm": 59}, "permittivity_at_633_nm": {"ε1": 1.2, "ε2": 31}, "dip_in_reflectance": {"wavelength_nm": 510, "reflectance_percent": 57}, "interband_ε2": {"0.5 eV": 69, "0.75 eV": 36, "1 eV": 24, "1.25 eV": 26, "1.5 eV": 31, "2 eV": 30, "3 eV": 22, "5 eV": 5.9}, "colour_CIELAB": {"L*": 82, "a*": 1, "b*": 1, "C*": 1}, "sunlight_absorbed_by_an_opaque_piece_percent": 39, "daylight_through_a_10_nm_film_percent": 16, "absorption_of_a_small_sphere_in_water_um2_per_um3": {"400 to 700 nm": 11, "700 to 1350 nm": 4.7}, "mean_interband_ε2_from_800_to_2500_nm": 34}, "ground_state": {"method": "r²SCAN", "program": "dft", "energy_above_hull_meV_per_atom": 27, "magnetic_order": "none"}, "notes_on_the_results": {"notes": ["The mean ε₁ first rises through zero at 1.09 eV, but with an ε₂ of 26 that is too damped to count as a plasmon. The lowest zero that is sharp, or has little loss, is the plasmon at 15.99 eV.", "Up to 8 eV, the mean ε₂ of the transitions between bands has a local peak of 31 at 1.9 eV. It is already over 1 at 0.3 eV, the lowest energy that is looked at, so no onset is given. A clear window, in which it stays under 1 just above the plasmon, is looked for only where the plasmon lies under 5 eV.", "The absorption of a small sphere of it in water has no strong, clear peak between 0.5 and 5 eV, but rises to 90 μm² per μm³ by 5 eV. The sphere's plasmon needs ε₁ near −3.5 and a small ε₂."]}, "run_times": {"this_property": ["r²SCAN single point with independent-particle optics (12 atoms, 250 k-points, 177 bands, k·p interpolation between the k-points): 78 s on 4 vCPUs (AMD EPYC)."]}}